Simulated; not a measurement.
{"step": "CoH* + H* → Co* + H2*", "face": "CoSi(100)", "about": "Part of a network of reactions for the thermal atomic layer deposition of CoSi on itself. The slab was cut from the crystal at rev-vdW-DF2's lattice (a = 4.419 Å), and is 7.5 Å thick, with its lowest 50% of atoms held and Co and Si outermost. In rev-vdW-DF2 it had the lowest surface energy, by only 1 to 3%, of 29 endings of 6 low-index faces that aren't polar, each in its smallest cell, at chemical potentials midway between those of the film's equilibria with its two neighbouring solids. In rev-vdW-DF2's tests of this slab with Cl, CO and an adatom, a finer k-mesh than the energies' moved an energy of adsorption by up to 0.008 eV (0.5%), a wider cell (where the site was the same) by 0.005 eV (0.3%), and more held layers by 0.01 eV (0.7%), where the percentages are of those energies' mean size. The clean slab has no moment in rev-vdW-DF2, but r²SCAN+rVV10 has a magnetic state that is 20 meV an atom lower, which isn't used.", "method": "Plane-wave PAW DFT in our DFT code. rev-vdW-DF2 made the structures and vibrations, from starts that learned potentials proposed, and r²SCAN+rVV10, optB88-vdW and RPBE are single points on those structures. optB88-vdW is close kin to rev-vdW-DF2, so their agreement shows little, and RPBE has no dispersion, so it binds large fragments too weakly. A star marks what is adsorbed. Each fragment is alone in its cell on a clean face, where a film that grows is crowded and rough. Energies are electronic, with no zero-point energy unless they say so. The slab is Co48Si48, with its lowest 48 atoms held, in a cell of 1.17 nm² by 25 Å, with a dipole correction. Its k-mesh is 2×2 shifted for structures and 3×3 for energies, which are extrapolated from a Gaussian smearing of 0.2 eV. Each energy had a search for lower electronic states. rev-vdW-DF2's also tested for a magnet, and the other methods have spin only where it found one. Wavenumbers are with the slab held still, so by the reduced mass the stretch of a bond to one of its atoms is too low, by up to about half where that atom is much the lighter. Reactants and products are each at their lowest found, and apart, from runs that aren't among those timed here. For a metal complex that any cycle doses, a whole silane, H2, O2, O3 and N2O, that is only among the forms in which it lands from the gas. Atoms count as bonded within 1.22 times the sum of their covalent radii plus 0.1 Å, and hollows of different stacking aren't told apart.", "search": "The learned potential PET-MAD began 18 scans and 40 guesses with the bonds half made, and refined the lowest. Another learned potential climbed from 32 copies of the lowest tops. DFT tried 2 of the lowest paths, and a lower one may exist. Moves between sites and conformers are taken to be faster than the step. One calculator jumped between all these structures, which is the likely cause of any warning on its trajectory's energy.", "known_errors": ["Against 15 barriers of small molecules on Ru, Rh, Ir and NiAl, derived from measurements (three are those of functionals that match molecular beams, one of them RPBE), the mean absolute error was 0.41 eV (46% of the mean size) in rev-vdW-DF2, 0.50 (55%) in r²SCAN+rVV10, 0.35 (39%) in optB88-vdW and 0.16 (18%) in RPBE. On average rev-vdW-DF2 put the 7 from the gas 0.56 eV (77%) too low, the 5 splittings on the surface 0.29 eV (31%) too low and the 3 recombinations 0.28 eV (22%) too high. In rev-vdW-DF2, 29 differences between them of over 0.2 eV (0.87 on average) were 58% off, and 86% had the right sign. So rev-vdW-DF2 missed our pass mark (0.2 eV and 25%, with differences under 50% off and 85% right in sign). RPBE met it. Trends between faces are barely tested. No measured case had a halogen, a precursor or a large ligand, or was on Mo or a silicide.", "In all 26 whole reactions that were checked against tabulated enthalpies (of metal halides, carbonyls and RuO₄), all four methods put the way from the gaseous precursor to the film too far uphill, by a mean 1.6 to 1.9 eV a molecule (47% to 57% of the mean size). Their spread doesn't show this error, and how it's shared among the steps is unknown.", "A random 162 steps were searched again on PET-MAD alone, about three times as hard and from another seed. In rev-vdW-DF2 its top was over 0.1 eV lower (about 14% of a typical barrier) in 24, and that much higher in 11. Only 10 of the lower ones were converged saddles that lead to the products, and those were at most 0.5 eV lower.", "As a test of the program alone, VASP made r²SCAN+rVV10 single points on the same structures for 1099 steps of smaller fragments without spin. Its barriers differed from our DFT code's by a mean 0.004 eV (0.6% of their mean size), and by at most 0.03."], "outcome": "In DFT a rough band between a minimum of the reactants and one of the products showed no saddle above both, so the top is the highest minimum on it.", "top_above_the_reactants_eV": {"rev-vdW-DF2": 0.35, "r²SCAN+rVV10": 0.38, "optB88-vdW": 0.37, "RPBE": 0.38, "range": "0.03 eV, 8% of their mean size (0.03 eV without RPBE)"}, "reaction_energy_eV": {"rev-vdW-DF2": 0.21, "r²SCAN+rVV10": 0.24, "optB88-vdW": 0.22, "RPBE": 0.22, "range": "0.03 eV, 13% of their mean size (0.03 eV without RPBE)", "signs": "agree"}, "rates": {"about": "By transition-state theory, at kT/h over the highest in free energy of the top and the two sides, with no tunnelling, diffusion or count of equivalent paths. Where two fragments meet, a constant is per site, and is to be multiplied by both coverages. The adsorbate's atoms vibrate harmonically on a rigid slab, with imaginary modes and those under 50 cm⁻¹ raised to that, which understates the entropy of what is loosely bound.", "°C": [200, 300, 400], "forward": {"rev-vdW-DF2_zero_point_change_to_the_top_eV": 0.03, "rev-vdW-DF2_prefactor_over_the_top_at_300_°C_per_s": "4.4e+13", "log10_rate_constant_per_s": {"rev-vdW-DF2": [9.4, 10.2, 10.9], "r²SCAN+rVV10": [9.1, 10.0, 10.7], "optB88-vdW": [9.2, 10.1, 10.7], "RPBE": [9.1, 10.0, 10.7], "range": [0.3, 0.2, 0.2], "range_without_RPBE": [0.3, 0.2, 0.2]}}, "backward": {"rev-vdW-DF2_zero_point_change_to_the_top_eV": -0.01, "rev-vdW-DF2_prefactor_over_the_top_at_300_°C_per_s": "1.6e+13", "log10_rate_constant_per_s": {"rev-vdW-DF2": [11.6, 12.0, 12.2], "r²SCAN+rVV10": [11.7, 12.1, 12.3], "optB88-vdW": [11.6, 11.9, 12.2], "RPBE": [11.5, 11.8, 12.1], "range": [0.2, 0.3, 0.2], "range_without_RPBE": [0.1, 0.2, 0.1]}}}, "in_rev-vdW-DF2": {"apart": {"CoH*": "Co to 3 Co and 2 Si; H to 1 Co", "H*": "H to 1 Co and 1 Si", "Co*": "Co to 3 Co and 2 Si", "H2*": "H to 1 Co (×2)"}, "along_the_path": {"before": {"eV_against_the_top_on_the_structures_mesh": -0.12, "parting_Co1–H2_Å": 1.67, "forming_H2–H3_Å": 1.88, "bonded": "Co to 3 Co and 2 Si; H to 1 Co (×2)"}, "top": {"eV_against_the_top_on_the_structures_mesh": 0.0, "parting_Co1–H2_Å": 2.97, "forming_H2–H3_Å": 0.88, "bonded": "Co to 3 Co and 2 Si; H to 1 Co (×2)"}, "after": {"eV_against_the_top_on_the_structures_mesh": 0.0, "parting_Co1–H2_Å": 2.97, "forming_H2–H3_Å": 0.88, "bonded": "Co to 3 Co and 2 Si; H to 1 Co (×2)"}}, "at_the_top": {"bonds_to_the_slab_Å": {"Co1–Si(s)": [2.17, 2.22], "Co1–Co(s)": [2.4, 2.58, 2.71], "H2–Co(s)": [1.61], "H3–Co(s)": [1.6]}, "own_bonds_Å": {"H2–H3": 0.88}, "bader_charge_e": -0.27, "bader_charges_e": {"Co1": -0.21, "H2": -0.03, "H3": -0.02}, "work_function_eV": {"clean": 4.79, "with_it": 4.48}, "d_band_centre_of_the_bonded_atoms_when_clean_eV": -1.15, "moment_of_the_cell_μB": 1.59, "largest_move_of_a_slab_atom_Å": 0.2, "wavenumbers_cm-1": "97 152 177 230 380 434 972 1688 2626", "structure_Å": "Co1 0.00 0.00 1.05; H2 2.58 1.36 1.61; H3 2.89 0.54 1.63; Co(s) -1.39 0.24 -0.89; Si(s) 0.83 -0.75 -0.81; Si(s) 0.22 1.99 0.09; Co(s) -0.73 -2.22 -0.04; Co(s) 2.42 0.80 0.12"}}, "doubts": ["Some of these results are doubtful; see the notes after them."], "notes_on_the_results": {"doubts": ["CoH* has a moment, but r²SCAN+rVV10 would make the whole slab a magnet. So that method ran without spin, and its energy includes rev-vdW-DF2's change with spin, of -0.10 eV.", "Co* has a moment, but r²SCAN+rVV10 would make the whole slab a magnet. So that method ran without spin, and its energy includes rev-vdW-DF2's change with spin, of -0.08 eV.", "The top has a moment, but r²SCAN+rVV10 would make the whole slab a magnet. So that method ran without spin, and its energy includes rev-vdW-DF2's change with spin, of -0.10 eV."]}, "run_times": ["a search for a fragment's poses with the learned potential PET-MAD (98 atoms): 187 s on 16 vCPUs (Intel Xeon).", "a search for a step's saddles with the learned potential PET-MAD (99 atoms): 2,991 s on 16 vCPUs (Intel Xeon).", "rev-vdW-DF2 search for a saddle and its ends in our DFT code, with the learned potential PET-MAD choosing the steps (99 atoms): 3,031 s on 16 vCPUs (AMD EPYC).", "rev-vdW-DF2 relaxation of a slab in our DFT code (96 atoms): 26 s on 16 vCPUs (AMD EPYC).", "rev-vdW-DF2 single point on a slab in our DFT code, with a search for lower electronic states, 4 runs (96 to 99 atoms): 18 to 821 s each on 16 vCPUs (AMD EPYC, Intel Xeon).", "r²SCAN+rVV10 single point on a slab in our DFT code, with a search for lower electronic states, 2 runs (96 to 99 atoms): 173 to 367 s each on 16 vCPUs (AMD EPYC, Intel Xeon).", "optB88-vdW single point on a slab in our DFT code, with a search for lower electronic states, 2 runs (96 to 99 atoms): 42 to 1,991 s each on 16 vCPUs (AMD EPYC, Intel Xeon).", "RPBE single point on a slab in our DFT code, with a search for lower electronic states, 2 runs (96 to 99 atoms): 36 to 1,425 s each on 16 vCPUs (AMD EPYC, Intel Xeon).", "searches for saddles and their ends with a learned potential, and not DFT (99 atoms): 20 s on one shared H100.", "rev-vdW-DF2 force constants of an adsorbate by finite differences in our DFT code (99 atoms): 625 s on 16 vCPUs (AMD EPYC)."]}